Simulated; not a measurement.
{"formula": "LiCaN", "space_group": "Pnma", "property": "infrared spectrum", "method": {"name": "r²SCAN, from the harmonic vibrations at Γ and the Born charges", "program": "dft", "known_error": "In our tests of r²SCAN on 200 measured infrared and Raman lines of 41 crystals, half of the frequencies were within 1.6% and nine in ten within 7%, soft ones worst, but no intensity was compared with a measurement."}, "notes": ["By symmetry, the optical modes are 6Ag + 3B1g + 6B2g + 3B3g, seen in Raman spectra alone; 5B1u + 2B2u + 5B3u, seen in infrared spectra alone; and 3Au, seen in neither.", "Only a few kinds of bond are examined in naming a mode's motion, so it may also stretch others.", "The lines are at their harmonic, transverse frequencies. Stability away from Γ wasn't calculated. Intensities are areas, averaged over directions and for a mole of the formula as it's written. A relative one has the largest as 100, and is null where symmetry forbids the line. Brackets give the direction of the field that is absorbed. Only the main shares of the kinetic energy are given.", "The remaining notes are on the crystal's structure and ground state.", "The gap in r²SCAN is typically 20 to 30% too narrow, by our tests."], "caution": "Some of these results are doubtful; see the notes after them.", "values": {"infrared_active_lines": 12, "strongest_line_cm-1": 424, "its_intensity_km_per_mol": 576, "total_intensity_km_per_mol": 2190, "highest_polar_longitudinal_frequency_cm-1": 591, "lines": [{"frequency_cm-1": 131, "symmetry": "Au", "relative_intensity": null, "raman_active": false, "kinetic_energy": "Ca 65%, N 27%"}, {"frequency_cm-1": 160, "symmetry": "B3u (∥ a)", "relative_intensity": 1, "raman_active": false, "kinetic_energy": "Ca 58%, N 22%, Li 20%"}, {"frequency_cm-1": 164, "symmetry": "Ag", "relative_intensity": null, "raman_active": true, "kinetic_energy": "Ca 88%"}, {"frequency_cm-1": 166, "symmetry": "B3g", "relative_intensity": null, "raman_active": true, "kinetic_energy": "Ca 93%"}, {"frequency_cm-1": 191, "symmetry": "Ag", "relative_intensity": null, "raman_active": true, "kinetic_energy": "Li 48%, Ca 38%"}, {"frequency_cm-1": 198, "symmetry": "B1g", "relative_intensity": null, "raman_active": true, "kinetic_energy": "Ca 98%"}, {"frequency_cm-1": 198, "symmetry": "B1u (∥ c)", "relative_intensity": 0, "raman_active": false, "kinetic_energy": "Ca 94%"}, {"frequency_cm-1": 208, "symmetry": "Au", "relative_intensity": null, "raman_active": false, "kinetic_energy": "Li 34%, N 33%, Ca 33%"}, {"frequency_cm-1": 223, "symmetry": "B2g", "relative_intensity": null, "raman_active": true, "kinetic_energy": "Ca 88%"}, {"frequency_cm-1": 241, "symmetry": "B2u (∥ b)", "relative_intensity": 30, "raman_active": false, "kinetic_energy": "Li 35%, Ca 33%, N 32%"}, {"frequency_cm-1": 250, "symmetry": "B2g", "relative_intensity": null, "raman_active": true, "kinetic_energy": "Ca 76%, N 21%"}, {"frequency_cm-1": 271, "symmetry": "B2g", "relative_intensity": null, "raman_active": true, "kinetic_energy": "Li 87%"}, {"frequency_cm-1": 277, "symmetry": "B1u (∥ c)", "relative_intensity": 8, "raman_active": false, "kinetic_energy": "Li 53%, N 45%"}, {"frequency_cm-1": 312, "symmetry": "Ag", "relative_intensity": null, "raman_active": true, "kinetic_energy": "Ca 65%, N 18%, Li 17%"}, {"frequency_cm-1": 330, "symmetry": "B1g", "relative_intensity": null, "raman_active": true, "kinetic_energy": "N 97%"}, {"frequency_cm-1": 330, "symmetry": "B3u (∥ a)", "relative_intensity": 64, "raman_active": false, "kinetic_energy": "N 52%, Ca 35%"}, {"frequency_cm-1": 335, "symmetry": "B1u (∥ c)", "relative_intensity": 83, "raman_active": false, "kinetic_energy": "N 62%, Ca 30%"}, {"frequency_cm-1": 340, "symmetry": "B3u (∥ a)", "relative_intensity": 0, "raman_active": false, "kinetic_energy": "N 62%, Ca 31%"}, {"frequency_cm-1": 341, "symmetry": "B3g", "relative_intensity": null, "raman_active": true, "kinetic_energy": "N 92%"}, {"frequency_cm-1": 372, "symmetry": "Ag", "relative_intensity": null, "raman_active": true, "kinetic_energy": "N 67%, Li 30%"}, {"frequency_cm-1": 403, "symmetry": "Ag", "relative_intensity": null, "raman_active": true, "kinetic_energy": "N 91%", "motion": "stretches Li–N"}, {"frequency_cm-1": 418, "symmetry": "Au", "relative_intensity": null, "raman_active": false, "kinetic_energy": "Li 58%, N 41%", "motion": "stretches Li–N"}, {"frequency_cm-1": 424, "symmetry": "B2u (∥ b)", "relative_intensity": 100, "raman_active": false, "kinetic_energy": "Li 54%, N 46%", "motion": "stretches Li–N"}, {"frequency_cm-1": 440, "symmetry": "B2g", "relative_intensity": null, "raman_active": true, "kinetic_energy": "N 78%, Ca 17%", "motion": "stretches Li–N"}, {"frequency_cm-1": 450, "symmetry": "B3u (∥ a)", "relative_intensity": 54, "raman_active": false, "kinetic_energy": "Li 69%, N 30%"}, {"frequency_cm-1": 477, "symmetry": "B2g", "relative_intensity": null, "raman_active": true, "kinetic_energy": "N 82%"}, {"frequency_cm-1": 488, "symmetry": "B1u (∥ c)", "relative_intensity": 37, "raman_active": false, "kinetic_energy": "Li 78%, N 18%", "motion": "stretches Li–N"}, {"frequency_cm-1": 517, "symmetry": "B3u (∥ a)", "relative_intensity": 0, "raman_active": false, "kinetic_energy": "Li 80%", "motion": "stretches Li–N"}, {"frequency_cm-1": 527, "symmetry": "Ag", "relative_intensity": null, "raman_active": true, "kinetic_energy": "Li 90%", "motion": "stretches Li–N"}, {"frequency_cm-1": 533, "symmetry": "B2g", "relative_intensity": null, "raman_active": true, "kinetic_energy": "Li 82%", "motion": "stretches Li–N"}, {"frequency_cm-1": 551, "symmetry": "B1u (∥ c)", "relative_intensity": 2, "raman_active": false, "kinetic_energy": "N 51%, Li 46%", "motion": "stretches Li–N"}, {"frequency_cm-1": 627, "symmetry": "B1g", "relative_intensity": null, "raman_active": true, "kinetic_energy": "Li 98%", "motion": "stretches Li–N"}, {"frequency_cm-1": 627, "symmetry": "B3g", "relative_intensity": null, "raman_active": true, "kinetic_energy": "Li 99%", "motion": "stretches Li–N"}]}, "structure": {"cell": {"a": 8.453, "b": 3.643, "c": 5.507}, "sites": [["Li", "4c", 0.047, 0.25, 0.074], ["Ca", "4c", 0.156, 0.25, 0.5255], ["N", "4c", 0.4075, 0.25, 0.7393]], "relaxed_in": "r²SCAN", "starting_structure": "a calculated one from the Materials Project"}, "ground_state": {"method": "r²SCAN", "program": "dft", "energy_above_hull_meV_per_atom": 0, "magnetic_order": "none"}, "notes_on_the_results": {"notes": ["The second strongest line, at 335 cm⁻¹, is 83% as strong as the strongest, so a small error could make them change places.", "The Born charges, as means over directions and each element's atoms, are 0.78 for Li, 2.01 for Ca and −2.79 for N."]}, "run_times": {"this_property": ["r²SCAN DFPT Γ-point phonons, permittivity and Born charges with their ground state (12 atoms, 96 k-points, further k-points of its own for the field's response): 23 s on 16 vCPUs (AMD EPYC)."]}}